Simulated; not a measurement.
{"formula": "Ba5CaZn4", "space_group": "P4/mmm", "property": "Bader charges", "method": {"name": "r²SCAN, with Bader's analysis of the density", "program": "our DFT code", "known_error": "In our tests on over 100 crystals, our DFT code's and VASP's mean charges of an element differed by 0.01 e in the median, and by about 0.3 e at most, in perchlorates, where our DFT code's match a calculation with all the electrons."}, "notes": ["Sites are numbered by element in the order of the structure's list, and are given only where an element's atoms differ by 0.05 e or more.", "A Bader charge is not an oxidation state: in a salt it's usually smaller, and in an alloy it also counts how the atoms share the space.", "Our own script averages the atoms' charges, and gives any maximum of the density on a bond between two like atoms of a non-metal or metalloid to those atoms.", "Electrons between the atoms, as in an electride, count as an atom's unless the density has a maximum there."], "values": {"mean_charges_e": {"Ba": 0.97, "Ca": -0.36, "Zn": -1.12}, "charges_of_unlike_sites_e": {"Ba1": 1.04, "Ba2": 1.05, "Ba3": 0.86, "Zn1": -1.05, "Zn2": -1.2}, "mean_basin_volumes_Å3": {"Ba": 33.7, "Ca": 58.1, "Zn": 37.7}}, "structure": {"cell": {"a": 4.087, "c": 22.61}, "sites": [["Ba", "1a", 0, 0, 0], ["Ba", "2g", 0, 0, 0.1814], ["Ba", "2g", 0, 0, 0.3577], ["Ca", "1d", 0.5, 0.5, 0.5], ["Zn", "2h", 0.5, 0.5, 0.0895], ["Zn", "2h", 0.5, 0.5, 0.273]], "relaxed_in": "r²SCAN", "starting_structure": "a calculated one from the Alexandria database"}, "ground_state": {"method": "r²SCAN", "program": "our DFT code", "energy_above_hull_meV_per_atom": 54, "magnetic_order": "none"}, "run_times": {"this_property": ["Our DFT code, r²SCAN single point with Bader charges (10 atoms, 288 k-points): 32 s on 4 vCPUs (AMD EPYC)."]}}